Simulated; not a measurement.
{"formula": "Zr3Ti2In3", "space_group": "P6_3/mcm", "property": "relaxed structure and formation energy", "method": {"name": "r²SCAN", "program": "dft", "known_error": "On alloys and other crystals with few anions or none in our tests, it missed measured formation enthalpies by 0.05 eV per atom and volumes by 1.5% on average. Its competing phases and elements may have used any of our builds. Put on one zero, their energies agreed within 0.13 meV per atom in nine of ten, but about one magnetic run in fifty ended in another state."}, "notes": ["A learned potential took the relaxation's first steps, and DFT finished it. No distortion of lower symmetry was looked for, except any that an order of spins or orbitals brings, so the crystal may be unstable against one.", "The hull is built from a list of measured and predicted phases of these elements, in the same method. Most of those were relaxed by a learned potential and then loosely by DFT, which in a few left the potential's cell as it was.", "In our tests the cohesive energies of 22 transition metals missed by 0.4 eV per atom on average, and a compound carries its elements' errors in proportion.", "The states at the Fermi level are averaged over about 0.1 eV.", "The formation energy is relative to ω-Zr (lower in r²SCAN than its usual form), ω-Ti (lower in r²SCAN than its usual form) and tetragonal In.", "Our list of phases has no other structure of this formula, so none was compared.", "r²SCAN can give a metal moments that are too large, or that the real one lacks, and can choose the wrong order."], "caution": "Some of these results are doubtful; see the notes after them.", "values": {"formation_energy_eV_per_atom": -0.319, "energy_above_hull_meV_per_atom": 16, "cohesive_energy_eV_per_atom": 4.52, "band_gap_eV": 0.0, "states_at_fermi_level_per_eV_per_atom": 0.63, "unenhanced_sommerfeld_coefficient_mJ_per_K2_per_mol_of_atoms": 1.48, "density_g_per_cm3": 6.94, "volume_Å3_per_atom": 21.34, "magnetic_order": "ferromagnetic", "kind_of_order_is_decided_in_this_method": false, "net_moment_μB_per_formula_unit": 1.94, "dimensions_of_bonding": 3, "is_polar": false, "nearest_neighbours_Å": {"Ti–Ti": 2.83, "Ti–In": 2.91, "Zr–In": 2.93}, "neighbours": {"Zr": "5 In (2 at 2.93, 1 at 3.02 and 2 at 3.16 Å), 6 Zr (2 at 3.39 and 4 at 3.44 Å) and 4 Ti at 3.57 Å", "Ti": "2 Ti at 2.83 Å, 6 In at 2.91 Å and 6 Zr at 3.57 Å", "In": "4 Ti at 2.91 Å, 5 Zr (2 at 2.93, 1 at 3.02 and 2 at 3.16 Å) and 2 In at 3.25 Å"}, "lowest_mixture_of_other_formulas": [{"formula": "Ti3In", "space_group": "I4/mmm", "share_of_atoms": 0.333, "formation_energy_eV_per_atom": -0.197, "structure_is_from": "the Materials Project"}, {"formula": "ZrIn", "space_group": "P4/mmm", "share_of_atoms": 0.333, "formation_energy_eV_per_atom": -0.434, "structure_is_from": "the Materials Project"}, {"formula": "Zr5In3", "space_group": "I4/mcm", "share_of_atoms": 0.333, "formation_energy_eV_per_atom": -0.375, "structure_is_by_analogy": true}], "energy_above_that_mixture_meV_per_atom": 16}, "structure": {"cell": {"a": 8.346, "c": 5.66}, "sites": [["Zr", "6g", 0.2344, 0, 0.25], ["Ti", "4d", "1/3", "2/3", 0], ["In", "6g", 0.5961, 0, 0.25]], "relaxed_in": "r²SCAN", "before_relaxation": {"source": "a guess, made by putting other elements into another crystal's structure, and relaxing or resizing it with learned potentials", "space_group": "P6_3/mcm", "cell": {"a": 8.342, "c": 5.575}, "sites": [["Zr", "6g", 0.2325, 0, 0.25], ["Ti", "4d", "1/3", "2/3", 0], ["In", "6g", 0.5952, 0, 0.25]]}}, "notes_on_the_results": {"notes": ["The relaxed crystal is itself among the listed phases, one built by analogy with a form of Zr₃Ti₂Ga₃.", "The magnetic order is undecided, since the lowest states are too close to rank with confidence."]}, "run_times": {"relaxation_and_ground_state": ["The learned potential PET-MAD, first guess at the structure, which DFT may not use (16 atoms): 7 s on 4 vCPUs (AMD EPYC).", "r²SCAN single point, 2 runs (16 atoms): 10 s (175 k-points, light settings) and 16 s (36 k-points, spin-polarised) on 4 vCPUs (AMD EPYC).", "r²SCAN single point, 17 runs (spin-polarised): from 10 s (16 atoms, 175 k-points, light settings) to 1.7 min (32 atoms, 126 k-points, light settings) on 16 vCPUs, summing to 11 min.", "r²SCAN relaxation, 5 runs (spin-polarised): from 21 s (16 atoms, 175 k-points, 5 steps) to 2.5 min (32 atoms, 162 k-points, 4 steps) on 16 vCPUs (AMD EPYC), summing to 6.3 min.", "r²SCAN single point, 2 runs (16 atoms, 175 k-points, spin-polarised, light settings): 53 to 57 s each on 16 vCPUs (AMD EPYC).", "r²SCAN single point with band energies (16 atoms, 324 k-points, bands at 78 k-points, spin-polarised): 27 s on 16 vCPUs (AMD EPYC).", "Together these used 5.4 vCPU-hours."]}}